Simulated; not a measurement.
{"formula": "ZnN6O14", "space_group": "Fdd2", "property": "electric field gradients and quadrupole couplings", "method": {"name": "r²SCAN+rVV10", "program": "dft", "known_error": "In our tests on 74 crystals, 83 quadrupole couplings of various elements lay typically 10% from the measured ones, and within 25% four times in five, though small ones can be far off."}, "notes": ["The gradients are for atoms at rest. Vzz is the tensor's principal value of largest size. A coupling is the size of eQVzz/h, for the isotope's tabulated quadrupole moment Q (Stone, IAEA, INDC(NDS)-0833, 2021). A site's number counts its element's sites in the structure's order.", "The remaining notes are on the crystal's structure and ground state.", "The gap of an oxide of Zn, Cd, In or tetravalent Sn in r²SCAN+rVV10 is often half the real one."], "caution": "Some of these results are doubtful; see the notes after them.", "values": {"sites": {"Zn": {"Vzz_1e21_V_per_m2": -2.19, "asymmetry": 0.53, "isotope": "67Zn", "quadrupole_coupling_size_MHz": 6.45, "highest_NQR_line_MHz": 1.84}, "N1": {"Vzz_1e21_V_per_m2": -12.6, "asymmetry": 0.07, "Vzz_axis": "towards a neighbouring O", "isotope": "14N", "quadrupole_coupling_size_MHz": 6.22, "highest_NQR_line_MHz": 4.78}, "N2": {"Vzz_1e21_V_per_m2": 0.57, "asymmetry": 0.71, "Vzz_axis": "towards a neighbouring O", "isotope": "14N", "quadrupole_coupling_size_MHz": 0.279, "highest_NQR_line_MHz": 0.259}, "N3": {"Vzz_1e21_V_per_m2": 0.84, "asymmetry": 0.13, "Vzz_axis": "at 76° to its shortest bond (to O)", "isotope": "14N", "quadrupole_coupling_size_MHz": 0.414, "highest_NQR_line_MHz": 0.324}, "O1": {"Vzz_1e21_V_per_m2": 21.2, "asymmetry": 0.63, "isotope": "17O", "quadrupole_coupling_size_MHz": 13.1, "highest_NQR_line_MHz": 3.69}, "O2": {"Vzz_1e21_V_per_m2": -3.93, "asymmetry": 0.82, "isotope": "17O", "quadrupole_coupling_size_MHz": 2.44, "highest_NQR_line_MHz": 0.664}, "O3": {"Vzz_1e21_V_per_m2": 21.8, "asymmetry": 0.51, "isotope": "17O", "quadrupole_coupling_size_MHz": 13.5, "highest_NQR_line_MHz": 3.86}, "O4": {"Vzz_1e21_V_per_m2": -21.3, "asymmetry": 0.85, "isotope": "17O", "quadrupole_coupling_size_MHz": 13.2, "highest_NQR_line_MHz": 3.57}, "O5": {"Vzz_1e21_V_per_m2": 20.3, "asymmetry": 0.75, "isotope": "17O", "quadrupole_coupling_size_MHz": 12.6, "highest_NQR_line_MHz": 3.46}, "O6": {"Vzz_1e21_V_per_m2": 19.9, "asymmetry": 0.51, "isotope": "17O", "quadrupole_coupling_size_MHz": 12.3, "highest_NQR_line_MHz": 3.54}, "O7": {"Vzz_1e21_V_per_m2": 21.8, "asymmetry": 0.34, "isotope": "17O", "quadrupole_coupling_size_MHz": 13.5, "highest_NQR_line_MHz": 3.96}}}, "structure": {"cell": {"a": 14.926, "b": 23.758, "c": 5.74}, "sites": [["Zn", "8a", 0, 0, -0.0018], ["N", "16b", 0.0087, 0.1747, 0.6437], ["N", "16b", 0.0991, 0.4347, 0.1624], ["N", "16b", 0.1036, 0.0594, 0.2478], ["O", "16b", 0.0203, 0.0645, 0.2765], ["O", "16b", 0.0254, 0.1797, 0.4605], ["O", "16b", 0.03, 0.4345, 0.2894], ["O", "16b", 0.0912, 0.3376, 0.5996], ["O", "16b", 0.1113, 0.2291, 0.8647], ["O", "16b", 0.1243, 0.1384, 0.8348], ["O", "16b", 0.1225, 0.2717, 0.3465]], "relaxed_in": "r²SCAN+rVV10", "starting_structure": "a calculated one from the Open Quantum Materials Database"}, "ground_state": {"method": "r²SCAN+rVV10", "program": "dft", "energy_above_hull_meV_per_atom": 50, "magnetic_order": "none"}, "notes_on_the_results": {"notes": ["By Löwdin's projections, N1's p orbital along the axis of Vzz holds 1.15 electrons, and the two across it 0.84 each on average; N2's p orbital along the axis of Vzz holds 0.98 electrons, and the two across it 1.06 each on average; N3's p orbital along the axis of Vzz holds 0.98 electrons, and the two across it 1.07 each on average. These counts move charge from anions to cations, so they compare only between sites with like neighbours, and to about 0.03 electron. In our tests such counts followed large changes of a gradient, but not always those of about 10%.", "Where the asymmetry is near 1, Vzz's sign and axis say little."]}, "run_times": {"this_property": ["r²SCAN+rVV10 single point with electric field gradients (42 atoms, 80 k-points): 45 s on 16 vCPUs (Intel Xeon).", "r²SCAN+rVV10 single point (42 atoms, 80 k-points): 58 s on 16 vCPUs (Intel Xeon).", "Together these used 27 vCPU-minutes."]}}